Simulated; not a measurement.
{"material": "amorphous Al₇₅P₁₈Ge₇ oxide", "family": "silicate glasses and oxynitrides", "design": {"base": "Al", "second": "P", "second_percent": 18, "third": "Ge", "third_percent": 7, "fourth": null, "fourth_percent": 0, "nitrogen": 0}, "nominal_atomic_percent": {"Al": 27.62, "Ge": 2.58, "O": 63.17, "P": 6.63}, "method": "One cell of this glass, which learned potentials quenched from the melt and DFT then relaxed. One cell's values scatter about the glass's. Springs kept the hot anions from pairing. So fast a quench leaves more disorder than a real glass has, and the composition may really crystallise or unmix. VASP then calculated the cells in r²SCAN+rVV10 at one k-point, without spin. A cell counts as relaxed if no force is over 0.15 eV/Å. A learned potential proposes how the ions follow a strain or a field, and directions in which it slides are pinned. That can leave one cell's modulus a fifth too high. The moduli are Voigt's averages, an upper bound. Neighbours are counted within 1.32 times the cation's usual distance to its three nearest anions, and their means are over the cations. The mean bond length averages each kind of bond's median. The formation energy is from the elements' crystals and molecules, whose runs had their own cutoff and k-meshes, with no correction. The electrons' responses are plain r²SCAN's. The spectrum is of independent electrons on a finer mesh, with the empty bands raised by HSE06's shift. Tauc's line is fitted where α is 30,000 to 200,000 per cm, and no gap is given where it ends well below the cells' lowest transitions. The index is at 633 nm, from ε∞ in a finite field, with that spectrum's dispersion.", "check_against_measurements": {"summary": "Against measurements on dense films and bulk glasses of oxides and oxynitrides, this method's mean error, and its root-mean-square error in a change, were: density 1% low and 5% (45 cases); Young's modulus 18% low and 21% (29 cases); index 1% high and 3% (34 cases); dielectric constant κ 3% low and 37% (76 cases); Tauc gap 13% low and 23% (31 cases, and 1 with no value). Over amorphous materials of all sorts, they were 1% high and 2% for 50 bond lengths, and 1% high and 13% for 53 coordination numbers. No formation energy or thermal conductivity was compared.", "properties": {"density": {"bar": "met", "least_change_taken_as_resolved": "12%"}, "Young's modulus": {"bar": "missed, with an error in a change of 21% (23% among films), against a bar of 11% and 64% for predicting no change", "least_change_taken_as_resolved": "26%"}, "refractive index": {"bar": "missed, with an error in a change of 4.1% among films, against a bar of 3.5% and 19% for predicting no change", "least_change_taken_as_resolved": "7%"}, "dielectric constant κ": {"bar": "missed, with an error in a change of 37% (45% among films), against a bar of 15% and 90% for predicting no change", "least_change_taken_as_resolved": "57%"}, "Tauc gap": {"bar": "missed, with an error in a change of 23%, against a bar of 9% and 39% for predicting no change", "least_change_taken_as_resolved": "26%"}, "mean bond length": {"bar": "missed, with an error in a change of 2.7% among films, against a bar of 2% and 22% for predicting no change", "least_change_taken_as_resolved": "4%"}, "mean coordination number": {"bar": "missed, with an error in a change of 13% (15% among films), against a bar of 10% and 69% for predicting no change", "least_change_taken_as_resolved": "17%"}}}, "atoms_in_the_cell": {"Al": 28, "Ge": 3, "O": 63, "P": 6}, "density_g_per_cm3": 3.151, "youngs_modulus_gpa": 118.9, "mean_coordination": 4.351, "mean_bond_length_angstrom": 1.754, "formation_energy_ev_per_atom": -2.931, "static_dielectric_constant": 7.308, "refractive_index": 1.64, "tauc_gap_ev": 5.418, "bulk_modulus_gpa": 86.139, "shear_modulus_gpa": 46.813, "electronic_dielectric_constant": 2.653, "hse06_gap_between_levels_at_gamma_ev": 5.658, "failures": [], "structure_from_the_learned_potential": {"cubic_cell_side_angstrom": 10.444, "positions_angstrom": {"Al": [[9.155, 7.148, 8.895], [3.061, 10.377, 9.77], [8.8, 8.021, 2.682], [2.228, 8.728, 1.939], [5.997, 6.869, 9.916], [7.835, 0.411, 2.911], [4.354, 7.134, 7.302], [2.703, 2.726, 0.359], [0.446, 4.566, 9.473], [4.741, 10.338, 6.825], [2.856, 1.553, 3.156], [2.164, 5.591, 6.699], [5.641, 2.194, 1.314], [7.429, 1.563, 5.781], [0.466, 3.528, 2.359], [2.048, 9.309, 4.732], [9.89, 5.279, 6.65], [0.832, 6.457, 3.72], [8.517, 2.969, 8.444], [8.539, 0.061, 8.089], [4.574, 10.131, 2.208], [9.747, 9.965, 0.517], [5.125, 5.408, 5.123], [0.227, 7.422, 0.637], [0.612, 1.437, 8.788], [6.7, 5.292, 7.877], [7.842, 6.912, 5.526], [2.344, 5.437, 1.337]], "Ge": [[9.467, 9.687, 5.226], [2.377, 1.47, 6.117], [8.7, 2.497, 0.869]], "O": [[3.748, 6.241, 5.858], [9.15, 8.298, 10.386], [5.824, 0.278, 0.727], [0.867, 5.889, 5.423], [10.221, 2.966, 8.999], [7.162, 10.185, 9.091], [4.363, 2.494, 0.175], [2.309, 9.452, 8.499], [2.306, 2.301, 4.629], [6.39, 7.894, 4.752], [3.416, 9.669, 0.873], [1.023, 1.341, 7.113], [5.547, 6.139, 0.968], [0.776, 5.098, 7.791], [6.305, 9.925, 3.19], [4.737, 3.722, 5.511], [8.597, 5.402, 4.595], [0.319, 8.004, 8.452], [3.874, 1.943, 7.104], [7.412, 1.836, 2.0], [6.017, 0.733, 6.107], [8.823, 9.442, 6.792], [9.879, 0.193, 9.191], [3.794, 4.721, 1.931], [7.117, 7.642, 2.411], [6.451, 5.917, 6.207], [3.152, 4.222, 7.388], [6.121, 3.861, 1.799], [1.462, 8.521, 6.289], [9.805, 3.857, 1.01], [8.835, 9.674, 2.148], [8.384, 0.564, 4.592], [8.96, 8.114, 4.491], [0.523, 10.223, 4.621], [10.11, 6.972, 2.349], [4.548, 1.45, 2.608], [5.142, 6.172, 8.542], [1.877, 7.905, 3.59], [5.655, 3.675, 7.819], [10.182, 6.072, 9.989], [1.311, 5.032, 2.74], [8.96, 6.787, 6.953], [8.294, 4.49, 7.723], [8.314, 1.632, 7.324], [9.828, 3.673, 5.846], [5.622, 8.539, 10.127], [5.511, 5.62, 3.442], [2.776, 10.175, 3.188], [4.684, 8.33, 2.803], [4.961, 8.679, 7.109], [7.648, 2.639, 9.937], [1.89, 2.459, 1.973], [2.059, 1.391, 9.787], [9.556, 3.271, 3.461], [2.048, 7.092, 0.99], [2.589, 7.057, 7.894], [4.689, 0.119, 8.939], [7.54, 3.113, 4.929], [1.931, 4.308, 0.004], [9.848, 1.228, 1.055], [7.49, 6.485, 9.126], [0.795, 9.168, 1.013], [3.196, 10.359, 5.803]], "P": [[5.277, 5.085, 2.022], [6.117, 8.341, 3.334], [4.405, 3.435, 6.99], [5.861, 9.993, 9.812], [1.614, 8.296, 7.777], [8.859, 3.86, 4.687]]}}, "structure_relaxed_by_dft": {"cubic_cell_side_angstrom": 10.453, "positions_angstrom": {"Al": [[9.164, 7.155, 8.898], [3.058, 10.381, 9.776], [8.809, 8.02, 2.688], [2.227, 8.74, 1.939], [6.006, 6.873, 9.922], [7.844, 0.414, 2.912], [4.352, 7.143, 7.309], [2.709, 2.724, 0.351], [0.444, 4.571, 9.483], [4.743, 10.355, 6.83], [2.858, 1.552, 3.159], [2.164, 5.59, 6.705], [5.637, 2.194, 1.324], [7.434, 1.565, 5.786], [0.466, 3.52, 2.359], [2.052, 9.315, 4.737], [9.901, 5.284, 6.662], [0.838, 6.46, 3.72], [8.522, 2.974, 8.452], [8.543, 0.064, 8.107], [4.581, 10.135, 2.209], [9.751, 9.978, 0.529], [5.14, 5.408, 5.126], [0.225, 7.435, 0.631], [0.61, 1.441, 8.803], [6.708, 5.298, 7.884], [7.856, 6.911, 5.525], [2.339, 5.442, 1.334]], "Ge": [[9.481, 9.696, 5.231], [2.374, 1.472, 6.121], [8.698, 2.505, 0.879]], "O": [[3.761, 6.236, 5.87], [9.16, 8.313, 10.386], [5.82, 0.272, 0.724], [0.873, 5.893, 5.425], [10.227, 2.971, 9.01], [7.154, 10.213, 9.094], [4.37, 2.492, 0.174], [2.299, 9.458, 8.512], [2.305, 2.306, 4.628], [6.402, 7.903, 4.763], [3.42, 9.671, 0.872], [1.023, 1.346, 7.129], [5.589, 6.136, 0.968], [0.778, 5.103, 7.802], [6.314, 9.933, 3.193], [4.75, 3.721, 5.517], [8.602, 5.403, 4.58], [0.319, 8.003, 8.45], [3.881, 1.94, 7.109], [7.4, 1.831, 1.999], [6.018, 0.735, 6.104], [8.842, 9.459, 6.806], [9.88, 0.204, 9.213], [3.799, 4.762, 1.932], [7.125, 7.648, 2.428], [6.472, 5.908, 6.204], [3.145, 4.21, 7.379], [6.111, 3.86, 1.81], [1.464, 8.536, 6.296], [9.813, 3.863, 1.013], [8.832, 9.672, 2.152], [8.391, 0.566, 4.594], [8.971, 8.117, 4.497], [0.531, 10.237, 4.622], [10.125, 6.982, 2.35], [4.548, 1.446, 2.611], [5.15, 6.182, 8.54], [1.883, 7.91, 3.594], [5.65, 3.683, 7.828], [10.194, 6.08, 9.997], [1.306, 5.034, 2.734], [8.971, 6.793, 6.956], [8.304, 4.496, 7.73], [8.315, 1.635, 7.336], [9.836, 3.686, 5.848], [5.638, 8.545, 10.121], [5.521, 5.628, 3.445], [2.779, 10.182, 3.19], [4.696, 8.337, 2.814], [4.947, 8.691, 7.111], [7.656, 2.648, 9.943], [1.897, 2.46, 1.969], [2.057, 1.388, 9.799], [9.569, 3.27, 3.467], [2.049, 7.101, 0.992], [2.588, 7.065, 7.894], [4.685, 0.11, 8.945], [7.555, 3.115, 4.936], [1.93, 4.307, 0.006], [9.844, 1.229, 1.082], [7.501, 6.492, 9.13], [0.792, 9.182, 1.016], [3.198, 10.364, 5.807]], "P": [[5.286, 5.096, 2.024], [6.128, 8.353, 3.348], [4.406, 3.434, 6.991], [5.861, 10.001, 9.817], [1.612, 8.303, 7.781], [8.87, 3.864, 4.687]]}}, "run_times": ["melt and quench on the learned potential PET-MAD-S 1.6 (with VASP's single points, to correct its pressure), 6 runs (98 to 101 atoms): 3,210 to 5,504 s each on 4 vCPUs (AMD EPYC, Intel Xeon).", "r²SCAN+rVV10 relaxation in VASP, 6 runs (98 to 101 atoms): 318 to 493 s each on 16 vCPUs (AMD EPYC, Intel Xeon).", "r²SCAN response to a field in VASP, 4 runs (98 to 100 atoms): 621 to 1,128 s each on 16 vCPUs (AMD EPYC, Intel Xeon).", "r²SCAN+rVV10 force constants in VASP, 4 runs (98 to 100 atoms): 742 to 1,140 s each on 16 vCPUs (AMD EPYC).", "r²SCAN+rVV10 elastic constants in VASP, 6 runs (98 to 101 atoms): 1,261 to 1,496 s each on 16 vCPUs (AMD EPYC).", "HSE06 levels in VASP, 4 runs (98 to 100 atoms): 121 to 165 s each on 16 vCPUs (AMD EPYC).", "r²SCAN optical spectrum in VASP, 4 runs (98 to 100 atoms): 412 to 562 s each on 16 vCPUs (AMD EPYC, Intel Xeon)."]}